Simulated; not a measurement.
{"series": "Wet etching by H₃PO₄, with 3 further water molecules: M(OH)₂(H₂O)–NH₂", "what_changes": "the element M", "about": "These values are gathered from the members' own records, and the series may have further members that aren't given here. A pair of members is compared in the methods that have both. The methods disagree on it if two put it in opposite orders, each by more than any stated margin, and it's otherwise too close to tell if one is within that margin. Signs are counted likewise. A percentage is null where the mean size is within the margin. Agreement between methods doesn't show that they're right.", "quantities": [{"quantity": "the free-energy barrier at 25 °C, in kJ/mol, as the largest rise from the separate reactants, their complex or an intermediate", "methods_and_checks": ["Each cluster is a free molecule, whose name gives the bond that breaks after a dash, or as atoms 1 and 2 of its SMILES, and one step's rate isn't a film's etch rate. The functionals' values are def2-TZVPD single points by PySCF 2.15.1, in SMD water unless another continuum is named, on B3LYP-D4's structures, which a learned potential proposed, and with B3LYP-D4's vibrations. Any CCSD(T) is Psi4 1.11's DLPNO, with MP2's correction to the basis limit and ωB97M-V's solvation. The separate reactants are the cluster alone, and the etchant with its waters, each at 1 mol/L but for water, which is pure. Every method's barrier is along the path whose top is the lowest found by ωB97M-V, though it may start from a minimum beside that path, and every method's highest free energy is on that same path, which needn't be the lowest by the other methods. These calculations missed their check against measurements. ωB97M-V's barriers are 13 kJ/mol (17%) off on average for molecules in water, and order 49 of 53 clearly different pairs rightly, but its differences are about as far off as the measured ones are large. Against films' etch rates it's 27 kJ/mol (30%) off for Si, Ge and their compounds, and 44 (54%) too low for metals' oxides. It orders only 24 of 35 clear pairs of films rightly, and wrongly makes nitride faster than silica in dilute HF, and Ge slower than Si in H₂O₂.", "A metal starts with at most four neighbours here, fewer than it has in many solids, and so may react far more easily than its film. Its levels include its uptake of water, which is taken to be fast, so they aren't like for like with a nonmetal's. It can take up only the case's own few waters, which it shares with any second metal, so it may still have too few."], "members": [{"member": "Al(OH)₂(H₂O)–NH₂", "note": "Binding first. The cluster's form has NH₃(Al) and OH(Al) in place of the named form's NH₂(Al) and OH₂(Al), since none was found that is clearly lower by ωB97M-V.", "ωB97M-V": 43.4, "PBE0-D3(BJ)": 34.6, "r²SCAN-D4": 41.3, "LC-ωPBE-D3(BJ)": 44.7, "ωB97M-V in C-PCM": 28.7}, {"member": "Ga(OH)₂(H₂O)–NH₂", "note": "Binding first. The cluster's form has NH₃(Ga) and OH(Ga) in place of the named form's NH₂(Ga) and OH₂(Ga), since none was found that is clearly lower by ωB97M-V.", "ωB97M-V": 50.3, "PBE0-D3(BJ)": 56.5, "r²SCAN-D4": 51.8, "LC-ωPBE-D3(BJ)": 56.8, "ωB97M-V in C-PCM": 59.6}, {"member": "In(OH)₂(H₂O)–NH₂", "note": "Binding first. The cluster's form has NH₃(In) and OH(In) in place of the named form's NH₂(In) and OH₂(In), since none was found that is clearly lower by ωB97M-V.", "ωB97M-V": 54.9, "PBE0-D3(BJ)": 59.2, "r²SCAN-D4": 55.4, "LC-ωPBE-D3(BJ)": 59.2, "ωB97M-V in C-PCM": 54.9}], "agreement": {"margin": 4.0, "all methods": {"on_each_member's_sign": {"agree": 3, "disagree": 0}, "on_each_pair's_order": {"agree": 2, "disagree": 1}}, "PBE0-D3(BJ) against ωB97M-V": {"on_each_member's_sign": {"agree": 3, "disagree": 0}, "on_each_pair's_order": {"agree": 2, "disagree": 0, "too_close_to_tell": 1}, "mean_difference": 0.567, "mean_absolute_difference_as_percent_of_the_mean_size": 13.0, "mean_absolute_difference_in_changes_between_members_as_percent_of_their_mean_size": 130.4}, "r²SCAN-D4 against ωB97M-V": {"on_each_member's_sign": {"agree": 3, "disagree": 0}, "on_each_pair's_order": {"agree": 2, "disagree": 0, "too_close_to_tell": 1}, "mean_difference": -0.0333, "mean_absolute_difference_as_percent_of_the_mean_size": 2.8, "mean_absolute_difference_in_changes_between_members_as_percent_of_their_mean_size": 31.3}, "LC-ωPBE-D3(BJ) against ωB97M-V": {"on_each_member's_sign": {"agree": 3, "disagree": 0}, "on_each_pair's_order": {"agree": 2, "disagree": 0, "too_close_to_tell": 1}, "mean_difference": 4.03, "mean_absolute_difference_as_percent_of_the_mean_size": 8.1, "mean_absolute_difference_in_changes_between_members_as_percent_of_their_mean_size": 45.2}, "ωB97M-V in C-PCM against ωB97M-V": {"on_each_member's_sign": {"agree": 3, "disagree": 0}, "on_each_pair's_order": {"agree": 2, "disagree": 1}, "mean_difference": -1.8, "mean_absolute_difference_as_percent_of_the_mean_size": 16.2, "mean_absolute_difference_in_changes_between_members_as_percent_of_their_mean_size": 208.7}}}, {"quantity": "the path's highest free energy above the separate reactants at 25 °C, in kJ/mol", "methods_and_checks": ["Each cluster is a free molecule, whose name gives the bond that breaks after a dash, or as atoms 1 and 2 of its SMILES, and one step's rate isn't a film's etch rate. The functionals' values are def2-TZVPD single points by PySCF 2.15.1, in SMD water unless another continuum is named, on B3LYP-D4's structures, which a learned potential proposed, and with B3LYP-D4's vibrations. Any CCSD(T) is Psi4 1.11's DLPNO, with MP2's correction to the basis limit and ωB97M-V's solvation. The separate reactants are the cluster alone, and the etchant with its waters, each at 1 mol/L but for water, which is pure. Every method's barrier is along the path whose top is the lowest found by ωB97M-V, though it may start from a minimum beside that path, and every method's highest free energy is on that same path, which needn't be the lowest by the other methods. These calculations missed their check against measurements. ωB97M-V's barriers are 13 kJ/mol (17%) off on average for molecules in water, and order 49 of 53 clearly different pairs rightly, but its differences are about as far off as the measured ones are large. Against films' etch rates it's 27 kJ/mol (30%) off for Si, Ge and their compounds, and 44 (54%) too low for metals' oxides. It orders only 24 of 35 clear pairs of films rightly, and wrongly makes nitride faster than silica in dilute HF, and Ge slower than Si in H₂O₂.", "A metal starts with at most four neighbours here, fewer than it has in many solids, and so may react far more easily than its film. Its levels include its uptake of water, which is taken to be fast, so they aren't like for like with a nonmetal's. It can take up only the case's own few waters, which it shares with any second metal, so it may still have too few."], "members": [{"member": "Al(OH)₂(H₂O)–NH₂", "ωB97M-V": 16.4, "PBE0-D3(BJ)": 8.7, "r²SCAN-D4": 3.9, "LC-ωPBE-D3(BJ)": 14.8, "ωB97M-V in C-PCM": 11.6}, {"member": "Ga(OH)₂(H₂O)–NH₂", "ωB97M-V": 25.3, "PBE0-D3(BJ)": 23.6, "r²SCAN-D4": 19.0, "LC-ωPBE-D3(BJ)": 32.0, "ωB97M-V in C-PCM": 26.0}, {"member": "In(OH)₂(H₂O)–NH₂", "ωB97M-V": -21.9, "PBE0-D3(BJ)": -9.6, "r²SCAN-D4": -30.1, "LC-ωPBE-D3(BJ)": -10.9, "ωB97M-V in C-PCM": -29.5}], "agreement": {"margin": 4.0, "all methods": {"on_each_member's_sign": {"agree": 2, "disagree": 0, "too_close_to_tell": 1}, "on_each_pair's_order": {"agree": 3, "disagree": 0}}, "PBE0-D3(BJ) against ωB97M-V": {"on_each_member's_sign": {"agree": 3, "disagree": 0}, "on_each_pair's_order": {"agree": 3, "disagree": 0}, "mean_difference": 0.967, "mean_absolute_difference_as_percent_of_the_mean_size": 34.1, "mean_absolute_difference_in_changes_between_members_as_percent_of_their_mean_size": 42.4}, "r²SCAN-D4 against ωB97M-V": {"on_each_member's_sign": {"agree": 2, "disagree": 0, "too_close_to_tell": 1}, "on_each_pair's_order": {"agree": 3, "disagree": 0}, "mean_difference": -9.0, "mean_absolute_difference_as_percent_of_the_mean_size": 42.5, "mean_absolute_difference_in_changes_between_members_as_percent_of_their_mean_size": 13.1}, "LC-ωPBE-D3(BJ) against ωB97M-V": {"on_each_member's_sign": {"agree": 3, "disagree": 0}, "on_each_pair's_order": {"agree": 3, "disagree": 0}, "mean_difference": 5.37, "mean_absolute_difference_as_percent_of_the_mean_size": 30.3, "mean_absolute_difference_in_changes_between_members_as_percent_of_their_mean_size": 26.7}, "ωB97M-V in C-PCM against ωB97M-V": {"on_each_member's_sign": {"agree": 3, "disagree": 0}, "on_each_pair's_order": {"agree": 3, "disagree": 0}, "mean_difference": -3.9, "mean_absolute_difference_as_percent_of_the_mean_size": 20.6, "mean_absolute_difference_in_changes_between_members_as_percent_of_their_mean_size": 17.6}}}, {"quantity": "the free energy of the whole reaction with the neutral reagent, between separate molecules with no explicit water at 25 °C, in kJ/mol", "methods_and_checks": ["Each cluster is a free molecule, whose name gives the bond that breaks after a dash, or as atoms 1 and 2 of its SMILES, and one step's rate isn't a film's etch rate. The functionals' values are def2-TZVPD single points by PySCF 2.15.1, in SMD water unless another continuum is named, on B3LYP-D4's structures, which a learned potential proposed, and with B3LYP-D4's vibrations. Any CCSD(T) is Psi4 1.11's DLPNO, with MP2's correction to the basis limit and ωB97M-V's solvation. The separate reactants are the cluster alone, and the etchant with its waters, each at 1 mol/L but for water, which is pure.", "Against eight measured equilibria, ωB97M-V's net reactions are 28 kJ/mol (109%) too favourable for the four in which HF replaces a borate's OH, and 6 (47%) off on average for the rest."], "members": [{"member": "Al(OH)₂(H₂O)–NH₂", "note": "The form of [NH2][Al]([OH])([OH])<-[OH2] that is used has NH₃(Al) and OH(Al) in place of the named form's NH₂(Al) and OH₂(Al), since none was found that is clearly lower by ωB97M-V.", "ωB97M-V": -12.4, "PBE0-D3(BJ)": -11.6, "r²SCAN-D4": -13.1, "LC-ωPBE-D3(BJ)": -10.0, "CCSD(T)": -13.6, "ωB97M-V in C-PCM": -18.1}, {"member": "Ga(OH)₂(H₂O)–NH₂", "note": "The form of [NH2][Ga]([OH])([OH])<-[OH2] that is used has NH₃(Ga) and OH(Ga) in place of the named form's NH₂(Ga) and OH₂(Ga), since none was found that is clearly lower by ωB97M-V.", "ωB97M-V": 3.7, "PBE0-D3(BJ)": 4.2, "r²SCAN-D4": 3.5, "LC-ωPBE-D3(BJ)": 6.9, "CCSD(T)": 6.1, "ωB97M-V in C-PCM": -2.4}, {"member": "In(OH)₂(H₂O)–NH₂", "note": "The form of [NH2][In]([OH])([OH])<-[OH2] that is used has NH₃(In) and OH(In) in place of the named form's NH₂(In) and OH₂(In), since none was found that is clearly lower by ωB97M-V.", "ωB97M-V": -9.5, "PBE0-D3(BJ)": -9.2, "r²SCAN-D4": -11.1, "LC-ωPBE-D3(BJ)": -6.4, "CCSD(T)": -8.4, "ωB97M-V in C-PCM": -1.9}], "agreement": {"margin": 4.0, "all methods": {"on_each_member's_sign": {"agree": 1, "disagree": 0, "too_close_to_tell": 2}, "on_each_pair's_order": {"agree": 1, "disagree": 0, "too_close_to_tell": 2}}, "PBE0-D3(BJ) against ωB97M-V": {"on_each_member's_sign": {"agree": 2, "disagree": 0, "too_close_to_tell": 1}, "on_each_pair's_order": {"agree": 2, "disagree": 0, "too_close_to_tell": 1}, "mean_difference": 0.533, "mean_absolute_difference_as_percent_of_the_mean_size": 6.3, "mean_absolute_difference_in_changes_between_members_as_percent_of_their_mean_size": 3.1}, "r²SCAN-D4 against ωB97M-V": {"on_each_member's_sign": {"agree": 2, "disagree": 0, "too_close_to_tell": 1}, "on_each_pair's_order": {"agree": 2, "disagree": 0, "too_close_to_tell": 1}, "mean_difference": -0.833, "mean_absolute_difference_as_percent_of_the_mean_size": 9.8, "mean_absolute_difference_in_changes_between_members_as_percent_of_their_mean_size": 8.7}, "LC-ωPBE-D3(BJ) against ωB97M-V": {"on_each_member's_sign": {"agree": 2, "disagree": 0, "too_close_to_tell": 1}, "on_each_pair's_order": {"agree": 2, "disagree": 0, "too_close_to_tell": 1}, "mean_difference": 2.9, "mean_absolute_difference_as_percent_of_the_mean_size": 34.0, "mean_absolute_difference_in_changes_between_members_as_percent_of_their_mean_size": 5.0}, "CCSD(T) against ωB97M-V": {"on_each_member's_sign": {"agree": 2, "disagree": 0, "too_close_to_tell": 1}, "on_each_pair's_order": {"agree": 2, "disagree": 0, "too_close_to_tell": 1}, "mean_difference": 0.767, "mean_absolute_difference_as_percent_of_the_mean_size": 18.4, "mean_absolute_difference_in_changes_between_members_as_percent_of_their_mean_size": 22.4}, "ωB97M-V in C-PCM against ωB97M-V": {"on_each_member's_sign": {"agree": 1, "disagree": 0, "too_close_to_tell": 2}, "on_each_pair's_order": {"agree": 1, "disagree": 0, "too_close_to_tell": 2}, "mean_difference": -1.4, "mean_absolute_difference_as_percent_of_the_mean_size": 75.8, "mean_absolute_difference_in_changes_between_members_as_percent_of_their_mean_size": 85.1}}}]}